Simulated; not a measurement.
{"property": "formation energy and charge levels of a defect in a 2D semiconductor or insulator", "host": "monolayer InSe (GaSe type)", "formula": "InSe", "defect": "an adatom of Fe", "symbol": "Fe_ad", "series": ["Adatoms on monolayer InSe, with what is put in changing", "Monolayers with Fe as an adatom, with the host changing"], "method": "Plane-wave PAW DFT in our DFT code, on a free-standing monolayer that repeats only in its plane, with no symmetry and no vibrations. r²SCAN+rVV10 made 117 rough relaxations in a cell of 36 sites at one k-point, from different sites, remade bonds, random moves and net spins, and from the lowest neutral shapes among 120 relaxations in a learned potential. The search had no starts from the learned potential PET-MAD. In 3,051 other cases its starts gave a neutral form over 0.1 eV (4% of a typical gap) below the other first starts' in 1.0%, and such a form of another defect in 2.4%. That test covered only neutral states. r²SCAN+rVV10 relaxed the lowest few at each charge in the main cell of 144 sites at Γ, and HSE06, which has no dispersion here, relaxed the lowest few of those, and each charge's shape at the next. r²SCAN+rVV10 also tried HSE06's lowest. rev-vdW-DF2 relaxed only r²SCAN+rVV10's lowest, or failing that HSE06's. Each of these three functionals has its own lattice, which is held. Forces were brought under 0.025 eV/Å. The charges from −2 to +2 were tried. The screened hybrid is a single point on HSE06's structure. It is r²SCAN with a share of exact exchange that follows the sheet's calculated screening, from 14% at short range to 100% at long range. Spin–orbit coupling is only in the values that name it, which are single points with any moment along the normal. Each listed charge's lowest state in the main cell was tested by our DFT code's search for lower electronic states. A charged cell is corrected to a lone defect by our own form of the dielectric-slab correction (after Komsa and others, Phys. Rev. X 4, 031044), with r²SCAN+rVV10's static polarisabilities and the far atoms' potentials.", "lab_check_and_known_error": "This kind missed its lab check for levels, sites and ionisation energies, and passed it for the type of doping. The levels were measured by tunnelling in Mo and W dichalcogenides on substrates, while these sheets are free, and are themselves uncertain by 0.1 to 0.35 eV. With spin–orbit shifts added, HSE06's one-electron levels missed 21 measured depths by 0.30 eV on average (14% of the gap, against a mark of 10%), mostly by being shallower, and ordered 87% of clearly different pairs rightly. Its charge transition levels missed 12 by 0.29 eV (15%), the screened hybrid's by 0.27 (14%), and both ordered only 55% rightly. HSE06 had the measured type of doping in 24 of 26 cases, and the site, shape or spin in 10 of 14, some of them measured on thicker crystals, and two hosts' ionisation energies missed by 3% on average. Before doubtful measurements were set aside those were 25 of 29, 10 of 15 and, for three hosts, 6%. No formation energy was checked against a measurement. In r²SCAN+rVV10, and mostly in Mo and W dichalcogenides, a cell about twice as large moved formation energies and levels by 0.02 eV on average (under 1% of the mean energy or gap), though a shallow carrier's can move by 0.2. In that functional VASP repeated 49 formation energies to 0.02 eV on average (0.7% of their mean size), and 99 levels to under 0.01 eV (0.3% of the gap). In 59 cases from across this kind, a search with three times the starts found an HSE06 state that was over 0.1 eV lower (4% of a typical gap) at 10 of 195 charges, by up to 0.85 eV, though at none in a Mo or W dichalcogenide.", "definitions": "A defect counts as named while its guests stay near their sites and no other atom leaves its own by most of a bond. Other defects of the same atoms, such as swaps, weren't searched in full. Charge transition levels are thermodynamic, between the lowest shapes and spins found at each charge, and include the weakly screened energy of charging a sheet in vacuum. Of the band gaps, only the screened hybrid's and G₀W₀'s have that energy too, so a level just beyond another method's edge (a negative depth) can be inside a free sheet's gap. The screened hybrid's depths can be a few tenths of an eV too large, as its gap is mostly wider than G₀W₀'s and lacks spin–orbit coupling. A substrate or a dielectric would narrow the gap, and make donors and acceptors shallower. A carrier spreads over the cell if its mean weight on the outer half of the atoms is over 60% of that on all. A charge that is only such a carrier isn't counted, and a method that doesn't hold a charge has no value for its levels. A defect that is positive at mid-gap acts as a donor, and one that is negative as an acceptor, while a neutral one may still be a deep trap. There two charges are given where a level lies within 0.1 eV, and a neutral defect's spread carrier counts as given up. The screening length is 2π times the in-plane polarisability. One-electron levels are Kohn–Sham eigenvalues above that method's valence band, aligned by the far atoms with no charge correction. They're among the ten bands on either side of the last filled one, less those that spread over the cell. Without spin or spin–orbit coupling each holds two electrons. HSE06's solid reservoirs have r²SCAN+rVV10's cells, which are scaled to its own minimum unless they hold layers, chains or molecules. In a limit that is rich in one of the host's elements, the monolayer sets the other's, and no further compound is considered. A method in which the monolayer is unstable against its elements has no such limits. Heights count from the bent sheet, and nearest atoms are in Å from the defect's middle, with z along the normal. Moments are Hirshfeld's. A small v is a vacancy.", "notes": ["The functionals differ over magnetic metals, and HSE06 suits them least, so formation energies from metallic Fe are less sure, though the levels don't rest on that. In HSE06, r²SCAN+rVV10 and rev-vdW-DF2 that metal has 2.9, 2.6 and 2.1 μB, and a cohesion of 3.3, 4.9 and 5.0 eV an atom.", "In HSE06 neutral Fe_ad is metastable, since a separate search found the same atom 0.23 eV lower inside the layer. No barrier between them was calculated.", "Fe_ad(0) is counted, in r²SCAN+rVV10 and the runs that start from it, with a net spin of 2 μB and another shape. There: One Fe lies 0.01 Å beyond the sheet's outer plane of atoms, in a hollow, with 3 Se at 2.43 Å and 3 In at 2.62 Å.", "Fe_ad(0) has another spin within 0.05 eV in HSE06, so its spin is undecided.", "Fe_ad(-1) ended with another shape in rev-vdW-DF2 than it started with.", "At the charge -2, HSE06 didn't hold a further electron at the defect."], "host_values": {"lattice_constants_Å": {"HSE06": [4.039], "r²SCAN+rVV10": [4.007], "rev-vdW-DF2": [4.049]}, "bonds_in_HSE06_Å": {"In–Se": [2.65], "In–In": [2.8]}, "band_gap_eV": {"HSE06": 2.27, "screened hybrid": 3.18, "r²SCAN+rVV10": 2.07, "rev-vdW-DF2": 1.46, "r²SCAN+rVV10 with spin–orbit coupling": 2.05, "G₀W₀ from r²SCAN, on HSE06's structure": 3.02}, "valence_band_from_the_vacuum_eV": {"HSE06": -6.43, "screened hybrid": -6.95, "r²SCAN+rVV10": -6.27, "rev-vdW-DF2": -6.16, "r²SCAN+rVV10 with spin–orbit coupling": -6.24}, "static_screening_length_in_r²SCAN+rVV10_Å": 40.1, "carriers_trapped_by_the_perfect_sheet": {"about": "In the same cells and methods, the sheet with no defect was searched for a pair of holes or of electrons that traps itself, from joined atoms and broken bonds, and in HSE06 for a single carrier, from a few distortions. A positive depth means that they are lower trapped than in the band, and a negative one that the state is metastable. No barrier to trapping was calculated, and none of this was checked against a measurement.", "states": [{"carriers": "a hole", "structure_in_HSE06": "No bond is made or broken. The largest moment is 0.09 μB, on Se.", "transition": "(+1/0)", "above_the_valence_band_eV": {"HSE06": -0.24, "screened hybrid": 0.2}}, {"carriers": "two holes", "structure_in_HSE06": "One In lies 1.09 Å outwards from a site of In, with 3 Se at 2.52 Å. One In lies 1.09 Å outwards from a site of In, with 3 Se at 2.52 Å. Those two sites are 2.80 Å apart, one above the other.", "transition": "(+2/0)", "above_the_valence_band_eV": {"HSE06": -0.41, "screened hybrid": -0.05, "r²SCAN+rVV10": -0.74}}]}, "formation_energy_eV_per_formula_unit": {"HSE06": -1.29, "r²SCAN+rVV10": -1.2, "rev-vdW-DF2": -0.89}}, "formation_energy_when_neutral_eV": {"caution": "Some of these results are doubtful; see the notes after them.", "from bcc Fe": {"HSE06": 2.34, "r²SCAN+rVV10": 2.62, "rev-vdW-DF2": 2.5}, "notes_on_the_results": {"caution": ["At the charge 0, r²SCAN+rVV10 has another shape or spin than HSE06, and rev-vdW-DF2 starts from that."]}}, "energy_released_as_the_free_neutral_atom_joins_the_sheet_eV": {"HSE06": 1.0, "r²SCAN+rVV10": 2.27, "rev-vdW-DF2": 2.53}, "charge_with_the_Fermi_level_at_mid_gap": {"HSE06": "+1", "screened hybrid": "+1", "r²SCAN+rVV10": "+1 or 0", "rev-vdW-DF2": "+1 or 0"}, "charges_stable_within_the_gap": {"HSE06": [2, 1, 0, -1], "screened hybrid": [2, 1, 0, -1]}, "charge_transition_levels": [{"transition": "(+2/+1)", "from_the_vacuum_eV": {"HSE06": -6.19, "screened hybrid": -6.35, "r²SCAN+rVV10": -6.44, "rev-vdW-DF2": -6.54, "r²SCAN+rVV10 with spin–orbit coupling": -6.44}, "above_the_valence_band_eV": {"HSE06": 0.25, "screened hybrid": 0.59, "r²SCAN+rVV10": -0.17, "rev-vdW-DF2": -0.38, "r²SCAN+rVV10 with spin–orbit coupling": -0.2}, "below_the_conduction_band_eV": {"HSE06": 2.02, "screened hybrid": 2.59, "r²SCAN+rVV10": 2.25, "rev-vdW-DF2": 1.84, "r²SCAN+rVV10 with spin–orbit coupling": 2.25}}, {"transition": "(+1/0)", "caution": "Some of these results are doubtful; see the notes after them.", "from_the_vacuum_eV": {"HSE06": -4.71, "screened hybrid": -4.75, "r²SCAN+rVV10": -5.15, "rev-vdW-DF2": -5.45, "r²SCAN+rVV10 with spin–orbit coupling": -5.15}, "above_the_valence_band_eV": {"HSE06": 1.72, "screened hybrid": 2.19, "r²SCAN+rVV10": 1.12, "rev-vdW-DF2": 0.71, "r²SCAN+rVV10 with spin–orbit coupling": 1.09}, "below_the_conduction_band_eV": {"HSE06": 0.55, "screened hybrid": 0.98, "r²SCAN+rVV10": 0.95, "rev-vdW-DF2": 0.75, "r²SCAN+rVV10 with spin–orbit coupling": 0.95}, "notes_on_the_results": {"caution": ["At the charge 0, r²SCAN+rVV10 has another shape or spin than HSE06, and rev-vdW-DF2 starts from that."]}}, {"transition": "(0/-1)", "caution": "Some of these results are doubtful; see the notes after them.", "from_the_vacuum_eV": {"HSE06": -4.37, "screened hybrid": -4.45, "r²SCAN+rVV10": -3.98, "rev-vdW-DF2": -4.04, "r²SCAN+rVV10 with spin–orbit coupling": -3.97}, "above_the_valence_band_eV": {"HSE06": 2.06, "screened hybrid": 2.5, "r²SCAN+rVV10": 2.29, "rev-vdW-DF2": 2.11, "r²SCAN+rVV10 with spin–orbit coupling": 2.27}, "below_the_conduction_band_eV": {"HSE06": 0.21, "screened hybrid": 0.68, "r²SCAN+rVV10": -0.22, "rev-vdW-DF2": -0.65, "r²SCAN+rVV10 with spin–orbit coupling": -0.22}, "notes_on_the_results": {"caution": ["At the charge 0, r²SCAN+rVV10 has another shape or spin than HSE06, and rev-vdW-DF2 starts from that."]}}], "agreement_of_the_methods": "HSE06, r²SCAN+rVV10 and rev-vdW-DF2 agree on the sign of the formation energy from the elements, and span 0.28 eV, or 11% of the largest. HSE06, screened hybrid, r²SCAN+rVV10 and rev-vdW-DF2 agree on its charge at mid-gap, though a level lies close to there. From the vacuum, the 4 functionals' (+2/+1) levels span 0.35 eV, or 15% of HSE06's gap. From the vacuum, the 4 functionals' (+1/0) levels span 0.74 eV, or 33% of HSE06's gap. From the vacuum, the 4 functionals' (0/-1) levels span 0.47 eV, or 21% of HSE06's gap.", "states": [{"charge": 2, "method": "HSE06", "net_spin_μB": 4, "structure": "One Fe lies 0.82 Å beyond the sheet's outer plane of atoms, in a hollow, with 3 Se at 2.43 Å and 3 In at 3.28 Å.", "largest_moments_μB": ["Fe 3.58", "Se 0.09", "Se 0.09", "Se 0.09"], "Bader_charges_e": ["Fe +1.01"], "one_electron_levels_in_the_gap_eV": {"HSE06": ["2.04: up, empty, 46% on Se, 43% on In, 12% on Fe", "1.93 (×2): down, empty, 66% on Fe, 20% on Se, 14% on In"], "r²SCAN+rVV10 with spin–orbit coupling": ["0.97: empty", "1.03: empty", "1.67: empty", "1.71: empty", "1.84: empty"]}, "charge_correction_eV": 2.77, "nearest_atoms": ["Fe 0.00 0.00 3.36", "Se 0.00 -2.29 2.54", "Se 1.98 1.15 2.54", "Se -1.98 1.15 2.54", "In -2.14 -1.23 1.20", "In 2.13 -1.23 1.20", "In 0.00 2.47 1.20"]}, {"charge": 1, "method": "HSE06", "net_spin_μB": 3, "structure": "One Fe lies 0.36 Å beyond the sheet's outer plane of atoms, in a hollow, with 3 Se at 2.37 (×2) and 2.65 Å and 3 In at 2.60 and 3.16 (×2) Å.", "largest_moments_μB": ["Fe 3.00", "In -0.05"], "Bader_charges_e": ["Fe +0.64"], "one_electron_levels_in_the_gap_eV": {"HSE06": ["0.23: down, filled, 42% on Fe, 35% on Se, 22% on In"], "r²SCAN+rVV10 with spin–orbit coupling": ["0.28: filled", "0.33: filled", "1.95: empty"]}, "charge_correction_eV": 0.69, "nearest_atoms": ["Fe 0.00 0.00 3.00", "Se -2.27 0.65 2.77", "Se 2.27 0.65 2.77", "In 0.00 2.01 1.35", "Se 0.00 -2.63 2.66", "In -2.14 -1.62 1.35", "In 2.14 -1.62 1.35"]}, {"charge": 0, "method": "HSE06", "net_spin_μB": 4, "structure": "One Fe lies 0.43 Å beyond the sheet's outer plane of atoms, with 3 Se at 2.38, 2.43 and 2.86 Å and 2 In at 2.64 and 3.05 Å. Of the host's atoms, these have drawn apart: In–Se from 2.65 to 3.68 Å. The sheet bends by 0.2 Å across the cell.", "largest_moments_μB": ["Fe 3.28", "In 0.13", "Se 0.12", "In 0.09", "Se 0.06"], "Bader_charges_e": ["Fe +0.71"], "one_electron_levels_in_the_gap_eV": {"HSE06": ["1.48: up, filled, 53% on In, 40% on Se, 8% on Fe", "0.41: down, filled, 37% on Fe, 33% on In, 30% on Se"], "r²SCAN+rVV10 with spin–orbit coupling": ["0.17: filled", "0.21: filled", "0.93 (×2): filled", "1.08: filled"]}, "nearest_atoms": ["Fe 0.00 0.00 3.06", "Se 2.36 0.14 3.39", "Se -2.35 0.51 2.71", "In -0.03 1.84 1.16", "Se -0.24 -2.82 2.67", "In 1.96 -1.75 1.51", "In -2.31 -1.76 1.33"], "next_states_found": [{"higher_by_eV": {"HSE06": 0.03}, "net_spin_μB": 2, "structure": "One Fe lies 0.07 Å beyond the sheet's outer plane of atoms, in a hollow, with 3 Se at 2.47 Å and 3 In at 2.65 (×2) and 2.67 Å. Its moments are opposed (a broken-symmetry state), so this isn't a true gap between multiplets."}, {"higher_by_eV": {"HSE06": 0.14}, "net_spin_μB": 4, "structure": "One Fe lies 0.38 Å beyond the sheet's outer plane of atoms, in a hollow, with 3 Se at 2.38 (×2) and 2.64 Å and 3 In at 2.61 and 3.16 (×2) Å."}]}, {"charge": -1, "method": "HSE06", "net_spin_μB": 3, "structure": "One In lies 0.06 Å inwards and 1.08 Å sideways from a site of In, with 2 Se at 2.72 and 2.99 Å, 1 Fe at 2.73 Å and 2 In at 2.83 Å. From it, that site's other neighbours are 1 Se at 4.36 Å. One Fe lies 0.42 Å beyond the sheet's outer plane of atoms, bridging two atoms, with 2 Se at 2.28 and 2.34 Å and 2 In at 2.73 and 3.24 Å. Of the host's atoms, these have drawn apart: In–Se from 2.65 to 3.67 Å. The sheet bends by 0.3 Å across the cell.", "largest_moments_μB": ["Fe 3.08", "In -0.07"], "Bader_charges_e": ["In +0.41", "Fe +0.57"], "one_electron_levels_in_the_gap_eV": {"HSE06": ["0.04: up, filled, 65% on Se, 34% on In", "0.09: up, filled, 65% on Se, 34% on In", "1.17: up, filled, 56% on In, 41% on Se", "0.02: down, filled, 56% on Se, 27% on In, 17% on Fe", "0.09: down, filled, 61% on Se, 33% on In, 7% on Fe", "0.62: down, filled, 44% on Fe, 33% on In, 22% on Se", "1.17: down, filled, 50% on In, 42% on Se, 8% on Fe"], "r²SCAN+rVV10 with spin–orbit coupling": ["0.02 (×2): filled", "0.07 (×2): filled", "0.11: filled", "0.48: filled", "0.73: filled", "1.08: filled", "1.15: filled"]}, "charge_correction_eV": 0.68, "nearest_atoms": ["In 0.35 -0.97 1.47", "Fe -0.35 0.97 3.26", "Se -1.66 -0.85 3.68", "Se 0.80 3.01 3.22", "In 0.72 -0.05 -1.18", "Se 2.75 -1.31 2.72", "In -0.93 -3.48 1.23", "In -1.24 3.63 1.63", "In -3.20 0.07 1.76", "Se -3.36 2.52 2.80", "In 2.84 -3.60 1.42", "In 4.69 -0.04 1.47", "In 2.77 3.54 1.55", "Se 0.87 -4.85 2.65"], "next_states_found": [{"higher_by_eV": {"HSE06": 0.45}, "net_spin_μB": 3, "structure": "One Fe lies 0.18 Å beyond the sheet's outer plane of atoms, in a hollow, with 3 Se at 2.51 (×2) and 2.56 Å and 3 In at 2.60, 2.64 and 2.90 Å. Of the host's atoms, these have drawn apart: In–Se from 2.65 to 3.56 Å. The sheet bends by 0.2 Å across the cell."}, {"higher_by_eV": {"HSE06": 0.49}, "net_spin_μB": 5, "structure": "One Fe lies 0.43 Å beyond the sheet's outer plane of atoms, with 2 Se at 2.39 and 2.43 Å and 2 In at 2.63 and 3.22 Å. Of the host's atoms, these have drawn together: In–In from 4.04 to 3.22 Å. Of the host's atoms, these have drawn apart: In–Se from 2.65 to 3.63 Å and In–Se from 2.65 to 3.92 Å. The sheet bends by 0.2 Å across the cell."}]}], "lowest_neutral_shapes_of_the_search": [{"method": "r²SCAN+rVV10, roughly, in the small cell", "above_the_lowest_eV": 0.0, "net_spin_μB": 2, "structure": "One Fe lies 0.01 Å beyond the sheet's outer plane of atoms, in a hollow, with 3 Se at 2.38 and 2.45 (×2) Å and 3 In at 2.61 (×2) and 2.69 Å."}, {"method": "r²SCAN+rVV10, roughly, in the small cell", "above_the_lowest_eV": 0.41, "net_spin_μB": 2, "structure": "One Fe lies 0.27 Å beyond the sheet's outer plane of atoms, with 3 Se at 2.31 (×2) and 2.77 Å and 3 In at 2.60, 3.03 and 3.12 Å. Of the host's atoms, these have drawn together: In–In from 4.01 to 3.22 Å. Of the host's atoms, these have drawn apart: In–Se from 2.64 to 3.53 Å."}, {"method": "r²SCAN+rVV10, roughly, in the small cell", "above_the_lowest_eV": 0.43, "net_spin_μB": 4, "structure": "One Fe lies 0.33 Å beyond the sheet's outer plane of atoms, with 3 Se at 2.34, 2.42 and 2.72 Å and 2 In at 2.62 and 2.83 Å. Of the host's atoms, these have drawn apart: In–Se from 2.64 to 3.54 Å."}, {"method": "r²SCAN+rVV10, roughly, in the small cell", "above_the_lowest_eV": 0.98, "net_spin_μB": 4, "structure": "One Fe lies 0.99 Å beyond the sheet's outer plane of atoms, in line with a site of In along the normal, with 3 Se at 2.42 (×2) and 2.48 Å and 1 In at 2.53 Å."}], "run_times": ["r²SCAN+rVV10 single point in our DFT code (36 atoms): 12 s on 4 vCPUs (AMD EPYC).", "r²SCAN+rVV10 rough relaxations of the search, up to eight in turn, in our DFT code, 20 runs (37 atoms): 164 to 7,301 s each on 4 vCPUs (AMD EPYC 9755).", "relaxations with a learned potential, and not DFT (37 atoms): 4 s on one shared H100.", "r²SCAN+rVV10 single point in our DFT code, 2 runs (144 atoms): 93 to 102 s each on 16 vCPUs (AMD EPYC).", "r²SCAN+rVV10 relaxation in our DFT code, in which at least one calculation stopped for want of memory, 18 runs (145 atoms): 168 to 626 s each on 16 vCPUs (AMD EPYC 9755, Intel Xeon 6975P-C).", "r²SCAN+rVV10 relaxation in our DFT code, 18 runs (145 atoms): 24 to 67 s each on one H100.", "HSE06 single point in our DFT code (144 atoms): 15 s on one H200.", "HSE06 relaxation in our DFT code, 21 runs (145 atoms): 26 to 122 s each on one H100.", "HSE06 search for a lower electronic state in our DFT code, 5 runs (145 atoms): 82 to 113 s each on one H100.", "r²SCAN+rVV10 search for a lower electronic state in our DFT code, in which at least one calculation stopped for want of memory, 4 runs (145 atoms): 323 to 967 s each on 16 vCPUs (AMD EPYC 9755).", "r²SCAN+rVV10 search for a lower electronic state in our DFT code, 4 runs (145 atoms): 31 to 41 s each on one H100.", "screened hybrid single point in our DFT code (144 atoms): 60 s on one H200.", "screened hybrid single point with a search for a lower electronic state in our DFT code, 4 runs (145 atoms): 313 to 373 s each on one H100.", "rev-vdW-DF2 single point in our DFT code (144 atoms): 48 s on 16 vCPUs (AMD EPYC).", "rev-vdW-DF2 relaxation with a search for a lower electronic state in our DFT code, 4 runs (145 atoms): 742 to 1,029 s each on 16 vCPUs (AMD EPYC 9755).", "r²SCAN+rVV10 spin–orbit single point in our DFT code (144 atoms): 19 s on one H200.", "r²SCAN+rVV10 spin–orbit single point with a search for a lower electronic state in our DFT code, 4 runs (145 atoms): 78 to 117 s each on one H100.", "r²SCAN+rVV10 single point in our DFT code, in which at least one calculation stopped for want of memory, 4 runs (145 atoms): 320 to 335 s each on 16 vCPUs (AMD EPYC 9755).", "r²SCAN+rVV10 single point in our DFT code, 4 runs (145 atoms): 15 to 17 s each on one H100."]}